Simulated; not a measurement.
{"formula": "CaNi2As2", "space_group": "I4/mmm", "property": "electric field gradients and quadrupole couplings", "method": {"name": "r²SCAN", "program": "our DFT code", "known_error": "In our tests on 74 crystals, 83 quadrupole couplings of various elements lay typically 10% from the measured ones, and within 25% four times in five, though small ones can be far off."}, "notes": ["The gradients are for atoms at rest. Vzz is the tensor's principal value of largest size. A coupling is the size of eQVzz/h, for the isotope's tabulated quadrupole moment Q (Stone, IAEA, INDC(NDS)-0833, 2021).", "The gradient at Ni is less sure than the known error says. In our repeats of gradients over 0.3 × 10²¹ V/m² that passed our other checks, our DFT code's and VASP's sizes differed by over a quarter at 17 of 48 sites of Ni and 12 of 44 of Ir, against 4% of all others."], "caution": "Some of these results are doubtful; see the notes after them.", "values": {"sites": {"Ca": {"Vzz_1e21_V_per_m2": -0.59, "asymmetry": 0.0, "isotope": "43Ca", "quadrupole_coupling_size_MHz": 0.585, "highest_NQR_line_MHz": 0.125}, "Ni": {"Vzz_1e21_V_per_m2": 1.68, "asymmetry": 0.01, "isotope": "61Ni", "quadrupole_coupling_size_MHz": 6.57, "highest_NQR_line_MHz": 3.28}, "As": {"Vzz_1e21_V_per_m2": 14.8, "asymmetry": 0.0, "Vzz_axis": "along c", "isotope": "75As", "quadrupole_coupling_size_MHz": 112, "highest_NQR_line_MHz": 55.8}}}, "structure": {"cell": {"a": 4.055, "c": 9.935}, "sites": [["Ca", "2a", 0, 0, 0], ["Ni", "4d", 0, 0.5, 0.25], ["As", "4e", 0, 0, 0.3678]], "relaxed_in": "r²SCAN", "starting_structure": "a calculated one from the Alexandria database"}, "ground_state": {"method": "r²SCAN", "program": "our DFT code", "energy_above_hull_meV_per_atom": 0, "magnetic_order": "none"}, "notes_on_the_results": {"notes": ["By Löwdin's projections, As's p orbital along the axis of Vzz holds 1.11 electrons, and the two across it 1.37 each on average. These counts move charge from anions to cations, so they compare only between sites with like neighbours, and to about 0.03 electron. In our tests such counts followed large changes of a gradient, but not always those of about 10%.", "At Ca and Ni, a coarser mesh of k-points may change the gradient by up to a quarter, or by 0.04 × 10²¹ V/m² where it is small.", "The remaining notes are on the crystal's structure and ground state.", "The crystal's relaxation began in space group C2/m with 5 atoms in the primitive cell, and ended within 0.03 Å of the higher symmetry of space group I4/mmm."]}, "run_times": {"this_property": ["Our DFT code, r²SCAN single point with electric field gradients, 2 runs (5 atoms): 17 s (2,376 k-points) and 28 s (4,800 k-points) on 16 vCPUs (AMD EPYC).", "Our DFT code, r²SCAN single point (5 atoms, 1,125 k-points): 31 s on 4 vCPUs (AMD EPYC).", "Together these used 14 vCPU-minutes."]}}